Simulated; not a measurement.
{"formula": "BiCrTe2", "space_group": "R-3m", "property": "Bader charges", "method": {"name": "r²SCAN+rVV10, with Bader's analysis of the density", "program": "our DFT code", "known_error": "In our tests on over 100 crystals, our DFT code's and VASP's mean charges of an element differed by 0.01 e in the median, and by about 0.3 e at most, in perchlorates, where our DFT code's match a calculation with all the electrons."}, "notes": ["A Bader charge is not an oxidation state: in a salt it's usually smaller, and in an alloy it also counts how the atoms share the space.", "Our own script averages the atoms' charges, and gives any maximum of the density on a bond between two like atoms of a non-metal or metalloid to those atoms.", "Electrons between the atoms, as in an electride, count as an atom's unless the density has a maximum there.", "The values leave out spin–orbit coupling.", "The remaining notes are on the crystal's structure and ground state.", "r²SCAN+rVV10 can give a metal moments that are too large, or that the real one lacks, and can choose the wrong order."], "caution": "The crystal's structure or ground state is in some doubt; see the notes after the results.", "structure": {"cell": {"a": 3.83, "c": 27.826}, "sites": [["Bi", "3a", 0, 0, 0], ["Cr", "3b", 0, 0, 0.5], ["Te", "6c", 0, 0, 0.1114]], "relaxed_in": "r²SCAN+rVV10", "starting_structure": "a calculated one from the Alexandria database"}, "values": {"mean_charges_e": {"Bi": 0.26, "Cr": 0.99, "Te": -0.62}, "mean_basin_volumes_Å3": {"Bi": 38.3, "Cr": 11.7, "Te": 33.9}}, "ground_state": {"method": "r²SCAN+rVV10", "program": "our DFT code", "energy_above_hull_meV_per_atom": 106, "magnetic_order": "antiferromagnetic", "kind_of_order_is_decided_in_this_method": false}, "notes_on_the_results": {"notes": ["The remaining notes are on the crystal's structure and ground state.", "The magnetic order is undecided, since the lowest states are too close to rank with confidence."]}, "run_times": {"this_property": ["Our DFT code, r²SCAN+rVV10 single point with Bader charges (16 atoms, 800 k-points, spin-polarised): 2.5 min on 16 vCPUs (Intel Xeon)."]}}